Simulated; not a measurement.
{"formula": "SrEr2O4", "space_group": "Pnma", "property": "Bader charges", "method": {"name": "r²SCAN, with Bader's analysis of the density", "program": "our DFT code", "known_error": "In our tests on ten compounds of lanthanides with 4f in the core, our DFT code's charge on the lanthanide was 0.03 to 0.08 e higher than VASP's, and no other element's differed by more."}, "notes": ["A Bader charge is not an oxidation state: in a salt it's usually smaller, and in an alloy it also counts how the atoms share the space.", "Our own script averages the atoms' charges, and gives any maximum of the density on a bond between two like atoms of a non-metal or metalloid to those atoms.", "The remaining notes are on the crystal's structure and ground state.", "Er is calculated as trivalent, with its 4f electrons held in the core, so their moment and levels are left out. Its PAW file is pslibrary's, regenerated with an added f projector that was set by agreement with VASP.", "The gap in r²SCAN is usually too narrow, but the 4f levels that are left out, above all Pr's and Tb's, can really lie inside a wide gap, and make the real one narrower still."], "structure": {"cell": {"a": 9.999, "b": 3.366, "c": 11.805}, "sites": [["Sr", "4c", 0.247, 0.25, 0.1502], ["Er", "4c", 0.0756, 0.25, 0.388], ["Er", "4c", 0.0777, 0.25, 0.8903], ["O", "4c", 0.0746, 0.25, 0.5768], ["O", "4c", 0.2893, 0.25, 0.828], ["O", "4c", 0.3762, 0.25, 0.52], ["O", "4c", 0.4837, 0.25, 0.2835]], "relaxed_in": "r²SCAN", "starting_structure": "a calculated one from the Materials Project"}, "values": {"mean_charges_e": {"Sr": 1.57, "Er": 2.14, "O": -1.46}, "mean_basin_volumes_Å3": {"Sr": 16.1, "Er": 12.6, "O": 14.5}}, "ground_state": {"method": "r²SCAN", "program": "our DFT code", "energy_above_hull_meV_per_atom": 0, "magnetic_order_without_4f_moments": "none"}, "run_times": {"this_property": ["Our DFT code, r²SCAN single point with Bader charges (28 atoms, 108 k-points): 16 s on 16 vCPUs (AMD EPYC)."]}}